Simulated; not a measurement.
{"formula": "Zr2Zn16Al", "space_group": "R3m", "property": "relaxed structure and formation energy", "method": {"name": "r²SCAN", "program": "dft", "known_error": "On alloys and other crystals with few anions or none in our tests, it missed measured formation enthalpies by 0.05 eV per atom and volumes by 1.5% on average. Its competing phases and elements may have used any of our builds. Put on one zero, their energies agreed within 0.13 meV per atom in nine of ten, but about one magnetic run in fifty ended in another state."}, "notes": ["A learned potential took the relaxation's first steps, and DFT finished it. No distortion of lower symmetry was looked for, except any that an order of spins or orbitals brings, so the crystal may be unstable against one.", "The hull is built from a list of measured and predicted phases of these elements, in the same method. Most of those were relaxed by a learned potential and then loosely by DFT, which in a few left the potential's cell as it was.", "In our tests the cohesive energies of 22 transition metals missed by 0.4 eV per atom on average, and a compound carries its elements' errors in proportion.", "The states at the Fermi level are averaged over about 0.1 eV.", "A label such as Zr1 counts that element's sites, in the structure's order.", "The formation energy is relative to ω-Zr (lower in r²SCAN than its usual form), hcp Zn and fcc Al.", "Our list of phases has no other structure of this formula, so none was compared."], "structure": {"cell": {"a": 8.735, "c": 12.756}, "sites": [["Zr", "3a", 0, 0, 0], ["Zr", "3a", 0, 0, 0.3299], ["Zn", "3a", 0, 0, 0.5627], ["Zn", "9b", 0.1599, 0.8401, 0.1514], ["Zn", "9b", 0.1649, 0.8351, 0.499], ["Zn", "9b", 0.1723, 0.8277, 0.8476], ["Zn", "18c", 0, 0.3048, 0.6658], ["Al", "3a", 0, 0, 0.7649]], "relaxed_in": "r²SCAN", "before_relaxation": {"source": "a calculated one from the Alexandria database", "space_group": "R3m", "cell": {"a": 8.861, "c": 12.91}, "sites": [["Zr", "3a", 0, 0, 0], ["Zr", "3a", 0, 0, 0.3319], ["Zn", "3a", 0, 0, 0.5644], ["Zn", "9b", 0.1579, 0.8421, 0.152], ["Zn", "9b", 0.1639, 0.8361, 0.4999], ["Zn", "9b", 0.1718, 0.8282, 0.8505], ["Zn", "18c", 0.0002, 0.305, 0.6673], ["Al", "3a", 0, 0, 0.7674]]}}, "values": {"formation_energy_eV_per_atom": -0.182, "energy_above_hull_meV_per_atom": 22, "cohesive_energy_eV_per_atom": 2.21, "band_gap_eV": 0.0, "states_at_fermi_level_per_eV_per_atom": 0.22, "unenhanced_sommerfeld_coefficient_mJ_per_K2_per_mol_of_atoms": 0.52, "density_g_per_cm3": 7.42, "volume_Å3_per_atom": 14.79, "magnetic_order": "none", "dimensions_of_bonding": 3, "is_polar": true, "nearest_neighbours_Å": {"Zn–Zn": 2.46, "Zn–Al": 2.58, "Zr–Zn": 2.97, "Zr–Al": 3.0}, "neighbours": {"Zr1": "1 Al at 3.00 Å and 18 Zn at 3.04 to 3.36 Å", "Zr2": "19 Zn at 2.97 to 3.32 Å", "Zn1": "1 Al at 2.58 Å, 12 Zn (3 at 2.62, 3 at 2.81 and 6 at 2.97 Å) and 1 Zr at 2.97 Å", "Zn2": "9 Zn at 2.46 to 2.81 Å and 3 Zr (1 at 3.10, 1 at 3.28 and 1 at 3.32 Å) [distorted icosahedron]", "Zn3": "9 Zn at 2.52 to 2.62 Å, 1 Al at 2.69 Å and 2 Zr at 3.30 and 3.33 Å [icosahedron]", "Zn4": "8 Zn at 2.46 to 2.69 Å, 1 Al at 2.81 Å and 3 Zr (1 at 3.09, 1 at 3.25 and 1 at 3.36 Å) [distorted icosahedron]", "Zn5": "9 Zn at 2.52 to 2.97 Å, 1 Al at 2.95 Å and 2 Zr at 3.04 Å", "Al": "13 Zn at 2.58 to 2.95 Å and 1 Zr at 3.00 Å"}, "lowest_mixture_of_other_formulas": [{"formula": "ZrZn12", "space_group": "I4/mmm", "share_of_atoms": 0.749, "formation_energy_eV_per_atom": -0.151, "structure_is_from": "Alexandria"}, {"formula": "Zr2Zn3Al3", "space_group": "Im-3m", "share_of_atoms": 0.14, "formation_energy_eV_per_atom": -0.49, "structure_is_from": "our own calculations"}, {"formula": "Zr5Zn39", "space_group": "C2/m", "share_of_atoms": 0.11, "formation_energy_eV_per_atom": -0.203, "structure_is_from": "the Materials Project"}], "energy_above_that_mixture_meV_per_atom": 22}, "notes_on_the_results": {"notes": ["No lower state came from starting with parallel or opposed spins."]}, "run_times": {"relaxation_and_ground_state": ["The learned potential PET-MAD, first guess at the structure, which DFT may not use (19 atoms): 12 s on 4 vCPUs (Intel Xeon).", "r²SCAN single point, 7 runs (19 atoms): from 23 s (112 k-points, light settings) to 47 s (112 k-points, spin-polarised, light settings) on 4 vCPUs (Intel Xeon), summing to 4.5 min.", "r²SCAN single point, 5 runs: from 23 s (38 atoms, 4×4×4 k-mesh, spin-polarised, light settings) to 74 s (38 atoms, 64 k-points, spin-polarised, light settings) on 16 vCPUs, summing to 3.1 min.", "r²SCAN relaxation (19 atoms, 175 k-points, 5 steps): 21 s on 16 vCPUs (Intel Xeon).", "r²SCAN single point with band energies (19 atoms, 175 k-points, bands at 98 k-points): 41 s on 16 vCPUs (Intel Xeon).", "Together these used 84 vCPU-minutes."]}}